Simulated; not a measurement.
{"formula": "KCa2(HPO4)(H2PO4)3·2H2O", "space_group": "P1", "property": "orbital make-up of the electronic states", "method": {"name": "r²SCAN, with Löwdin's projections of the states", "program": "our DFT code", "known_error": "In our tests on 61 crystals, our DFT code and VASP agreed within 0.05 eV on a centre and 1 point on a share nine times in ten, but another choice of orbitals often changes a share by 10 to 60% of itself, and typically moves a centre by 0.1 eV, or by 0.3 for an early metal's d and 0.7 for a metal's p."}, "notes": ["Our DFT code projects the states on free atoms' orbitals, made orthogonal by Löwdin's method, and our own script averages over energy, so counts and shares are approximate.", "A shell's centre is the mean energy of the middle 80% of its filled states, over all its element's atoms, and its marks are the means around their 10% and 90% points. Its count includes its share of the bonds, so a formally empty shell has one too.", "What a shell has below the lowest energy that is counted, as in the 2s bands of N, O and F, is left out, so its count can be short.", "Energies are from the valence-band top, and states are counted down to −12 eV, or −17 for K 3p. A shell may have gaps between its marks, so its centre is a mean and needn't be a level. Weight in a distant band can pull a mark far out, and the centre too.", "The shares of the highest filled and the lowest empty state are means over any states that are degenerate with them. Those within 0.3 eV can differ, since a flatter band nearby can outweigh that state.", "The empty d shell of Ca is projected on for the shares, and not for the counts.", "The d shell of Ca is wide enough to take in part of the neighbours' states, so its weight in the filled states can be too high.", "The remaining notes are on the crystal's structure and ground state.", "The gap in r²SCAN is typically 20 to 30% too narrow, by our tests."], "caution": "Some of these results are doubtful; see the notes after them.", "structure": {"cell": {"a": 5.65, "b": 6.231, "c": 12.24, "alpha": 76.39, "beta": 84.56, "gamma": 65.21}, "sites": [["K", "1a", -0.0097, -0.0017, 0.0141], ["Ca", "1a", 0.5106, 0.6839, 0.5696], ["Ca", "1a", 0.513, 0.2771, 0.3705], ["H", "1a", 0.1303, 0.056, 0.2669], ["H", "1a", 0.1415, 0.3958, 0.6577], ["H", "1a", 0.2859, 0.3084, 0.1684], ["H", "1a", 0.4679, 0.0413, 0.1713], ["H", "1a", 0.4682, 0.0083, 0.9491], ["H", "1a", 0.486, 0.4714, 0.9648], ["H", "1a", 0.5412, 0.9192, 0.7639], ["H", "1a", 0.7862, 0.6779, 0.7738], ["H", "1a", 0.8747, 0.5687, 0.2787], ["H", "1a", 0.8881, 0.9171, 0.6717], ["H", "1a", 0.9564, 0.4946, 0.9875], ["P", "1a", 0.0083, 0.7701, 0.3708], ["P", "1a", 0.0139, 0.193, 0.5655], ["P", "1a", 0.3326, 0.3723, 0.8333], ["P", "1a", 0.6259, 0.6149, 0.1093], ["O", "1a", 0.0413, 0.5788, 0.2993], ["O", "1a", 0.048, 0.947, 0.6502], ["O", "1a", 0.0637, 0.5307, 0.8686], ["O", "1a", 0.2577, 0.6623, 0.4367], ["O", "1a", 0.2694, 0.1251, 0.5041], ["O", "1a", 0.3664, 0.1529, 0.2208], ["O", "1a", 0.3766, 0.4147, 0.7077], ["O", "1a", 0.3779, 0.0937, 0.8724], ["O", "1a", 0.4149, 0.5672, 0.0634], ["O", "1a", 0.5509, 0.3911, 0.8949], ["O", "1a", 0.5851, 0.8811, 0.0653], ["O", "1a", 0.6404, 0.5484, 0.237], ["O", "1a", 0.6618, 0.8097, 0.7185], ["O", "1a", 0.7534, 0.8393, 0.4327], ["O", "1a", 0.763, 0.3026, 0.5005], ["O", "1a", 0.9035, 0.4464, 0.0681], ["O", "1a", 0.9764, 0.0145, 0.2832], ["O", "1a", 0.9777, 0.3863, 0.6364]], "relaxed_in": "r²SCAN", "starting_structure": "a calculated one from the Materials Project"}, "values": {"filled_shells": {"K 3p": {"electrons_per_atom": 6.0, "centre_eV": -11.09, "lower_mark_eV": -11.1, "upper_mark_eV": -11.1}, "H 1s": {"electrons_per_atom": 0.4, "centre_eV": -7.09, "lower_mark_eV": -8.9, "upper_mark_eV": -3.8}, "P 3p": {"electrons_per_atom": 1.1, "centre_eV": -4.94, "lower_mark_eV": -7.9, "upper_mark_eV": -2.4}, "O 2p": {"electrons_per_atom": 5.1, "centre_eV": -2.78, "lower_mark_eV": -7.0, "upper_mark_eV": -0.5}}, "shares_within_0.3_eV_of_the_valence_band_top_percent": {"O 2p": 98, "the rest": 1}, "shares_within_0.3_eV_of_the_conduction_band_bottom_percent": {"H 1s": 15, "O 2p": 3, "the rest": 81}, "shares_of_the_highest_filled_state_percent": {"O 2p": 98, "the rest": 1}, "shares_of_the_lowest_empty_state_percent": {"H 1s": 14, "O 2p": 2, "the rest": 84}}, "ground_state": {"method": "r²SCAN", "program": "our DFT code", "energy_above_hull_meV_per_atom": 1, "magnetic_order": "none"}, "notes_on_the_results": {"notes": ["The highest energy at which K 3p holds most of the states is −11.04 eV, and the next band begins 1.85 eV above that.", "The rest of the states lies in shells that aren't named, such as most elements' outer s, or in no orbital, as between the atoms. At the conduction-band bottom it is so large that the named shells are a poor description. Most metals' empty p shells aren't projected on, so their neighbours' counts and shares take in part of that weight."]}, "run_times": {"this_property": ["Our DFT code, r²SCAN single point with density of states, 2 runs (36 atoms, 75 k-points, 550-point k-mesh for the density of states): 2.7 to 3.8 min each on 16 vCPUs (AMD EPYC).", "Of these, the runs added for the analysis of the shells (methods run: r²SCAN) used 43 vCPU-minutes.", "Of these, the runs added for the analysis of the band edges (methods run: r²SCAN) used 60 vCPU-minutes.", "A calculation may also rest on runs that weren't added for it."]}}